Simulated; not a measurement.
{"step": "CH* → C* + H*", "face": "TiN(100)", "about": "Part of a network of reactions for the thermal atomic layer deposition of TiN on itself. The slab was cut from the crystal at rev-vdW-DF2's lattice (a = 4.230 Å), and is 6.4 Å thick, with its lowest 50% of atoms held and N and Ti outermost. In rev-vdW-DF2 it had the lowest surface energy of 6 endings with the film's own formula, of 6 low-index faces that aren't polar, each in its smallest cell. In rev-vdW-DF2's tests of this slab with Cl, CO and an adatom, a finer k-mesh than the energies' moved an energy of adsorption by up to 0.03 eV (1.4%), a wider cell (where the site was the same) by 0.010 eV (0.5%), and more held layers by 0.12 eV (6.2%), where the percentages are of those energies' mean size. Its low work function can bring the program's warning of density in the vacuum, but 7.5 Å more vacuum moved the energies of NH₃, NH₂ and Br by under 0.001 eV (0.1% of their binding). Vibrations are taken on a rigid slab, so by the reduced mass the stretch of a bond to one of its N, other than H's, can be a quarter or more too low.", "method": "Plane-wave PAW DFT in our DFT code. rev-vdW-DF2 made the structures and vibrations, from starts that learned potentials proposed, and r²SCAN+rVV10, optB88-vdW and RPBE are single points on those structures. optB88-vdW is close kin to rev-vdW-DF2, so their agreement shows little, and RPBE has no dispersion, so it binds large fragments too weakly. A star marks what is adsorbed. Each fragment is alone in its cell on a clean face, where a film that grows is crowded and rough. Energies are electronic, with no zero-point energy unless they say so. The slab is Ti48N48, with its lowest 48 atoms held, in a cell of 1.07 nm² by 22.5 Å, with a dipole correction. Its k-mesh is 2×2 shifted for structures and 3×3 for energies, which are extrapolated from a Gaussian smearing of 0.2 eV. Each energy had a search for lower electronic states. rev-vdW-DF2's also tested for a magnet, and the other methods have spin only where it found one. Wavenumbers are with the slab held still, so by the reduced mass the stretch of a bond to one of its atoms is too low, by up to about half where that atom is much the lighter. Reactants and products are each at their lowest found, and apart, from runs that aren't among those timed here. Atoms count as bonded within 1.22 times the sum of their covalent radii plus 0.1 Å, and hollows of different stacking aren't told apart.", "search": "The learned potential PET-MAD began 18 scans and 40 guesses with the bonds half made, and refined the lowest, which it also tried at 24 other places. Another learned potential climbed from 32 copies of the lowest tops. DFT tried 3 of the lowest paths, and a lower one may exist. Moves between sites and conformers are taken to be faster than the step. One calculator jumped between all these structures, which is the likely cause of any warning on its trajectory's energy.", "known_errors": ["Against 15 barriers of small molecules on Ru, Rh, Ir and NiAl, derived from measurements (three are those of functionals that match molecular beams, one of them RPBE), the mean absolute error was 0.41 eV (46% of the mean size) in rev-vdW-DF2, 0.50 (55%) in r²SCAN+rVV10, 0.35 (39%) in optB88-vdW and 0.16 (18%) in RPBE. On average rev-vdW-DF2 put the 7 from the gas 0.56 eV (77%) too low, the 5 splittings on the surface 0.29 eV (31%) too low and the 3 recombinations 0.28 eV (22%) too high. In rev-vdW-DF2, 29 differences between them of over 0.2 eV (0.87 on average) were 58% off, and 86% had the right sign. So rev-vdW-DF2 missed our pass mark (0.2 eV and 25%, with differences under 50% off and 85% right in sign). RPBE met it. Trends between faces are barely tested. No measured case had a halogen, a precursor or a large ligand, or was on Mo or a silicide.", "A random 162 steps were searched again on PET-MAD alone, about three times as hard and from another seed. In rev-vdW-DF2 its top was over 0.1 eV lower (about 14% of a typical barrier) in 24, and that much higher in 11. Only 10 of the lower ones were converged saddles that lead to the products, and those were at most 0.5 eV lower.", "As a test of the program alone, VASP made r²SCAN+rVV10 single points on the same structures for 1099 steps of smaller fragments without spin. Its barriers differed from our DFT code's by a mean 0.004 eV (0.6% of their mean size), and by at most 0.03."], "outcome": "The top is a saddle that was converged on DFT's forces, with a negative curvature along its mode. DFT relaxations from its two sides gave the structures before and after it. Those could stop at 0.05 eV/Å, so either may be a shelf and no true minimum.", "top_above_the_reactants_eV": {"rev-vdW-DF2": 1.47, "r²SCAN+rVV10": 1.5, "optB88-vdW": 1.42, "RPBE": 1.51, "range": "0.09 eV, 6% of their mean size (0.08 eV without RPBE)"}, "reaction_energy_eV": {"rev-vdW-DF2": 1.04, "r²SCAN+rVV10": 0.93, "optB88-vdW": 0.94, "RPBE": 1.02, "range": "0.11 eV, 11% of their mean size (0.11 eV without RPBE)", "signs": "agree"}, "rates": {"about": "By transition-state theory, at kT/h over the highest in free energy of the top and the two sides, with no tunnelling, diffusion or count of equivalent paths. Where two fragments meet, a constant is per site, and is to be multiplied by both coverages. The adsorbate's atoms vibrate harmonically on a rigid slab, with imaginary modes and those under 50 cm⁻¹ raised to that, which understates the entropy of what is loosely bound.", "°C": [200, 300, 400], "forward": {"rev-vdW-DF2_zero_point_change_to_the_top_eV": -0.16, "rev-vdW-DF2_prefactor_over_the_top_at_300_°C_per_s": "2.6e+13", "log10_rate_constant_per_s": {"rev-vdW-DF2": [-0.7, 1.9, 3.7], "r²SCAN+rVV10": [-0.9, 1.7, 3.5], "optB88-vdW": [-0.1, 2.3, 4.0], "RPBE": [-1.0, 1.6, 3.4], "range": [0.9, 0.7, 0.6], "range_without_RPBE": [0.8, 0.6, 0.5]}}, "backward": {"rev-vdW-DF2_zero_point_change_to_the_top_eV": -0.03, "rev-vdW-DF2_prefactor_over_the_top_at_300_°C_per_s": "1.1e+13", "log10_rate_constant_per_s": {"rev-vdW-DF2": [8.7, 9.5, 10.0], "r²SCAN+rVV10": [7.2, 8.3, 9.0], "optB88-vdW": [8.2, 9.1, 9.7], "RPBE": [8.1, 9.0, 9.6], "range": [1.5, 1.2, 1.0], "range_without_RPBE": [1.5, 1.2, 1.0]}}}, "in_rev-vdW-DF2": {"apart": {"CH*": "C to 1 N and 2 Ti", "C*": "C to 1 N and 4 Ti", "H*": "H to 1 Ti"}, "along_the_path": {"before": {"eV_against_the_top_on_the_structures_mesh": -1.48, "parting_C1–H2_Å": 1.11, "bonded": "C to 1 N and 2 Ti"}, "top": {"eV_against_the_top_on_the_structures_mesh": 0.0, "parting_C1–H2_Å": 2.05, "bonded": "C to 1 N and 4 Ti; H to 1 Ti"}, "after": {"eV_against_the_top_on_the_structures_mesh": -0.17, "parting_C1–H2_Å": 2.81, "bonded": "C to 1 N and 4 Ti; H to 1 Ti"}}, "at_the_top": {"bonds_to_the_slab_Å": {"C1–N(s)": [1.3], "C1–Ti(s)": [2.45, 2.52, 2.57, 2.61], "H2–Ti(s)": [1.8]}, "bader_charge_e": -0.26, "bader_charges_e": {"C1": 0.11, "H2": -0.36}, "work_function_eV": {"clean": 3.17, "with_it": 3.91}, "d_band_centre_of_the_bonded_atoms_when_clean_eV": 0.79, "largest_move_of_a_slab_atom_Å": 0.2, "wavenumbers_cm-1": "554i 120 292 448 981 1420", "structure_Å": "C1 0.00 0.00 1.17; H2 -0.29 1.94 1.77; Ti(s) -2.08 -0.36 -0.07; Ti(s) -0.37 2.27 0.01; Ti(s) 2.23 0.51 -0.09; Ti(s) 0.51 -2.11 -0.11; N(s) 0.06 0.11 -0.13"}}, "run_times": ["a search for a fragment's poses with the learned potential PET-MAD (98 atoms): 129 s on 16 vCPUs (Intel Xeon).", "a search for a step's saddles with the learned potential PET-MAD (98 atoms): 827 s on 16 vCPUs (Intel Xeon).", "rev-vdW-DF2 search for a saddle and its ends in our DFT code, with the learned potential PET-MAD choosing the steps, 2 runs (98 atoms): 763 to 1,724 s each on 16 vCPUs (AMD EPYC, Intel Xeon).", "rev-vdW-DF2 relaxation of a slab in our DFT code (96 atoms): 72 s on 16 vCPUs (Intel Xeon).", "rev-vdW-DF2 single point on a slab in our DFT code, with a search for lower electronic states, 3 runs (96 to 98 atoms): 50 to 449 s each on 16 vCPUs (AMD EPYC, Intel Xeon).", "r²SCAN+rVV10 single point on a slab in our DFT code, with a search for lower electronic states, 2 runs (96 to 98 atoms): 131 to 137 s each on 16 vCPUs (AMD EPYC).", "optB88-vdW single point on a slab in our DFT code, with a search for lower electronic states, 2 runs (96 to 98 atoms): 105 to 198 s each on 16 vCPUs (Intel Xeon).", "RPBE single point on a slab in our DFT code, with a search for lower electronic states, 2 runs (96 to 98 atoms): 42 to 47 s each on 16 vCPUs (AMD EPYC, Intel Xeon).", "searches for saddles and their ends with a learned potential, and not DFT (98 atoms): 22 s on one shared H100.", "rev-vdW-DF2 force constants of an adsorbate by finite differences in our DFT code (98 atoms): 647 s on 16 vCPUs (Intel Xeon)."]}